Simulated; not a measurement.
{"formula": "NaAg2SbS4", "space_group": "I-42m", "property": "band gap", "method": {"name": "HSE06, without phonons or spin–orbit coupling, but for the values that name the coupling", "program": "dft", "known_error": "In our tests on 80 compounds of Cu or Ag, HSE06 missed the measured gap by 0.35 eV on average, and was usually too narrow."}, "notes": ["The change that spin–orbit coupling makes to the gap is from HSE06 made self-consistent with it.", "Coordinates of k are in the reciprocal axes of the conventional cell."], "values": {"band_gap_eV": 1.84, "gap_type": "direct", "valence_top_at": "Γ", "conduction_bottom_at": "Γ", "least_direct_gap_eV": 1.84, "band_gap_with_spin_orbit_eV": 1.83, "least_direct_gap_with_spin_orbit_eV": 1.83}, "structure": {"cell": {"a": 6.232, "c": 10.216}, "sites": [["Na", "2a", 0, 0, 0], ["Ag", "4d", 0, 0.5, 0.25], ["Sb", "2b", 0, 0, 0.5], ["S", "8i", 0.2209, 0.2209, 0.3701]], "relaxed_in": "r²SCAN+rVV10", "starting_structure": "a calculated one from the Alexandria database"}, "ground_state": {"method": "r²SCAN+rVV10", "program": "dft", "energy_above_hull_meV_per_atom": 46, "band_gap_eV": 1.07, "band_gap_with_spin_orbit_eV": 1.07, "magnetic_order": "none"}, "notes_on_the_results": {"notes": ["The valence bands are as high at the zone-boundary point k = (0.5, 0.5, 0), to within 0.01 eV."]}, "run_times": {"this_property": ["HSE06 single point with band energies (8 atoms, 75 k-points, bands at 4 k-points): 11 s on 16 vCPUs (AMD EPYC).", "HSE06 single point (8 atoms, 16 k-points): 6 s on 16 vCPUs (Intel Xeon).", "HSE06+SOC single point (8 atoms, 16 k-points): 50 s on 16 vCPUs (Intel Xeon).", "Together these used 18 vCPU-minutes."]}}